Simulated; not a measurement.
{"material": "amorphous Al₅₂Si₄₈ oxide", "family": "silicate glasses and oxynitrides", "design": {"base": "Al", "second": "Si", "second_percent": 48, "third": null, "third_percent": 0, "fourth": null, "fourth_percent": 0, "nitrogen": 0}, "nominal_atomic_percent": {"Al": 18.98, "O": 63.5, "Si": 17.52}, "method": "One cell of this glass, which learned potentials quenched from the melt and DFT then relaxed. One cell's values scatter about the glass's. Springs kept the hot anions from pairing. So fast a quench leaves more disorder than a real glass has, and the composition may really crystallise or unmix. VASP then calculated the cells in r²SCAN+rVV10 at one k-point, without spin. A cell counts as relaxed if no force is over 0.15 eV/Å. A learned potential proposes how the ions follow a strain or a field, and directions in which it slides are pinned. That can leave one cell's modulus a fifth too high. The moduli are Voigt's averages, an upper bound. Neighbours are counted within 1.32 times the cation's usual distance to its three nearest anions, and their means are over the cations. The mean bond length averages each kind of bond's median. The formation energy is from the elements' crystals and molecules, whose runs had their own cutoff and k-meshes, with no correction. The electrons' responses are plain r²SCAN's. The spectrum is of independent electrons on a finer mesh, with the empty bands raised by HSE06's shift. Tauc's line is fitted where α is 30,000 to 200,000 per cm, and no gap is given where it ends well below the cells' lowest transitions. The index is at 633 nm, from ε∞ in a finite field, with that spectrum's dispersion.", "check_against_measurements": {"summary": "Against measurements on dense films and bulk glasses of oxides and oxynitrides, this method's mean error, and its root-mean-square error in a change, were: density 1% low and 5% (45 cases); Young's modulus 18% low and 21% (29 cases); index 1% high and 3% (34 cases); dielectric constant κ 3% low and 37% (76 cases); Tauc gap 13% low and 23% (31 cases, and 1 with no value). Over amorphous materials of all sorts, they were 1% high and 2% for 50 bond lengths, and 1% high and 13% for 53 coordination numbers. No formation energy or thermal conductivity was compared.", "properties": {"density": {"bar": "met", "least_change_taken_as_resolved": "12%"}, "Young's modulus": {"bar": "missed, with an error in a change of 21% (23% among films), against a bar of 11% and 64% for predicting no change", "least_change_taken_as_resolved": "26%"}, "refractive index": {"bar": "missed, with an error in a change of 4.1% among films, against a bar of 3.5% and 19% for predicting no change", "least_change_taken_as_resolved": "7%"}, "dielectric constant κ": {"bar": "missed, with an error in a change of 37% (45% among films), against a bar of 15% and 90% for predicting no change", "least_change_taken_as_resolved": "45%"}, "Tauc gap": {"bar": "missed, with an error in a change of 23%, against a bar of 9% and 39% for predicting no change", "least_change_taken_as_resolved": "26%"}, "mean bond length": {"bar": "missed, with an error in a change of 2.7% among films, against a bar of 2% and 22% for predicting no change", "least_change_taken_as_resolved": "4%"}, "mean coordination number": {"bar": "missed, with an error in a change of 13% (15% among films), against a bar of 10% and 69% for predicting no change", "least_change_taken_as_resolved": "17%"}}}, "atoms_in_the_cell": {"Al": 20, "O": 66, "Si": 18}, "density_g_per_cm3": 2.612, "youngs_modulus_gpa": 80.799, "mean_coordination": 4.132, "mean_bond_length_angstrom": 1.722, "formation_energy_ev_per_atom": -3.043, "bulk_modulus_gpa": 56.565, "shear_modulus_gpa": 32.014, "failures": [], "structure_from_the_learned_potential": {"cubic_cell_side_angstrom": 11.038, "positions_angstrom": {"Al": [[4.119, 0.725, 9.244], [10.857, 7.497, 1.773], [4.413, 9.929, 7.134], [4.555, 1.122, 4.934], [5.055, 3.698, 4.837], [0.209, 9.141, 4.586], [7.39, 1.258, 9.367], [4.204, 4.052, 1.734], [10.23, 4.705, 2.656], [10.534, 10.668, 1.719], [2.963, 2.083, 7.209], [3.214, 9.068, 2.888], [2.005, 0.467, 0.727], [2.977, 9.182, 10.803], [8.379, 1.872, 6.981], [8.367, 3.752, 9.91], [4.904, 6.457, 3.408], [8.131, 6.418, 3.214], [0.211, 4.733, 9.37], [6.947, 10.333, 6.306]], "O": [[10.043, 9.777, 3.365], [3.518, 0.418, 7.552], [4.206, 3.842, 10.612], [7.521, 9.292, 2.415], [3.07, 5.174, 1.244], [1.018, 0.527, 2.335], [1.489, 8.881, 9.933], [3.172, 0.967, 3.894], [10.041, 3.326, 1.661], [6.765, 4.284, 10.327], [9.252, 0.723, 1.769], [5.917, 4.843, 5.751], [10.75, 9.161, 6.251], [9.573, 6.314, 2.05], [1.885, 9.766, 4.07], [8.839, 4.838, 3.902], [10.477, 8.991, 0.794], [5.28, 10.867, 5.794], [7.911, 10.305, 4.888], [10.131, 7.128, 7.89], [2.324, 6.599, 5.178], [9.699, 4.78, 9.976], [8.404, 2.227, 10.86], [0.517, 7.692, 3.518], [5.63, 1.881, 9.512], [3.161, 10.965, 10.469], [4.866, 9.547, 3.044], [3.41, 7.303, 2.561], [6.754, 6.436, 7.647], [8.576, 7.782, 4.215], [1.589, 4.219, 10.146], [7.375, 0.525, 7.512], [10.022, 1.374, 6.868], [0.458, 4.984, 7.712], [5.631, 9.465, 0.524], [7.651, 2.696, 2.344], [2.424, 2.185, 0.58], [3.066, 2.305, 8.999], [4.736, 7.368, 4.855], [0.583, 0.788, 4.87], [4.469, 4.642, 3.435], [5.121, 2.656, 1.597], [7.933, 2.82, 5.597], [10.213, 9.51, 9.003], [8.097, 2.693, 8.508], [3.274, 8.705, 6.645], [1.194, 6.897, 0.969], [3.578, 7.56, 11.005], [0.753, 5.109, 3.36], [5.708, 2.179, 4.065], [4.11, 2.582, 5.92], [8.33, 8.781, 7.318], [4.124, 6.245, 7.131], [10.468, 3.219, 5.05], [5.264, 4.201, 8.197], [5.992, 8.936, 7.01], [9.079, 4.942, 6.586], [0.361, 0.003, 11.033], [7.403, 10.778, 10.172], [5.059, 10.178, 9.036], [6.81, 8.275, 9.473], [2.544, 9.765, 1.422], [10.865, 6.347, 5.505], [6.276, 0.453, 2.131], [6.487, 6.37, 2.751], [1.411, 2.446, 6.671]], "Si": [[0.099, 1.978, 5.909], [3.6, 7.279, 5.98], [9.958, 8.714, 7.586], [0.122, 9.557, 10.33], [5.513, 3.574, 9.665], [6.267, 9.676, 10.08], [6.062, 9.908, 2.046], [2.715, 3.153, 10.376], [0.96, 6.319, 4.376], [8.44, 9.315, 3.761], [2.782, 6.717, 1.08], [6.991, 8.0, 7.893], [8.899, 2.219, 1.391], [5.537, 5.444, 7.184], [9.008, 3.954, 5.282], [6.23, 1.989, 2.502], [10.392, 5.837, 6.944], [1.705, 0.377, 3.808]]}}, "structure_relaxed_by_dft": {"cubic_cell_side_angstrom": 11.013, "positions_angstrom": {"Al": [[4.123, 0.731, 9.232], [10.832, 7.489, 1.763], [4.405, 9.905, 7.129], [4.557, 1.107, 4.938], [5.038, 3.683, 4.819], [0.21, 9.105, 4.573], [7.386, 1.251, 9.355], [4.169, 4.018, 1.713], [10.213, 4.694, 2.638], [10.518, 10.65, 1.718], [2.961, 2.088, 7.202], [3.204, 9.046, 2.885], [2.01, 0.483, 0.741], [2.987, 9.178, 10.772], [8.342, 1.866, 6.966], [8.35, 3.75, 9.883], [4.884, 6.428, 3.392], [8.11, 6.398, 3.193], [0.211, 4.759, 9.343], [6.951, 10.28, 6.312]], "O": [[10.026, 9.741, 3.349], [3.521, 0.427, 7.541], [4.195, 3.85, 10.602], [7.505, 9.255, 2.405], [3.045, 5.16, 1.245], [1.019, 0.529, 2.337], [1.501, 8.9, 9.891], [3.169, 0.961, 3.904], [10.025, 3.322, 1.637], [6.756, 4.271, 10.333], [9.232, 0.721, 1.778], [5.901, 4.829, 5.73], [10.726, 9.156, 6.233], [9.553, 6.302, 2.037], [1.881, 9.735, 4.062], [8.819, 4.824, 3.878], [10.461, 8.984, 0.789], [5.291, 10.834, 5.796], [7.898, 10.282, 4.878], [10.092, 7.118, 7.867], [2.328, 6.569, 5.166], [9.672, 4.795, 9.943], [8.393, 2.212, 10.823], [0.529, 7.669, 3.492], [5.619, 1.874, 9.507], [3.177, 10.966, 10.474], [4.848, 9.544, 3.054], [3.402, 7.287, 2.549], [6.756, 6.404, 7.631], [8.561, 7.751, 4.211], [1.582, 4.232, 10.115], [7.362, 0.51, 7.515], [9.99, 1.376, 6.864], [0.451, 4.972, 7.681], [5.603, 9.429, 0.53], [7.632, 2.7, 2.33], [2.418, 2.21, 0.609], [3.056, 2.307, 8.99], [4.732, 7.344, 4.841], [0.57, 0.778, 4.865], [4.445, 4.617, 3.415], [5.103, 2.632, 1.579], [7.9, 2.802, 5.573], [10.177, 9.499, 8.983], [8.064, 2.7, 8.482], [3.256, 8.693, 6.625], [1.18, 6.886, 0.944], [3.569, 7.546, 10.963], [0.759, 5.079, 3.348], [5.689, 2.167, 4.049], [4.108, 2.576, 5.913], [8.3, 8.779, 7.291], [4.118, 6.234, 7.131], [10.44, 3.208, 5.033], [5.258, 4.184, 8.187], [5.964, 8.895, 7.008], [9.045, 4.935, 6.556], [0.365, 0.027, 11.013], [7.39, 10.747, 10.162], [5.039, 10.138, 9.025], [6.807, 8.24, 9.464], [2.532, 9.741, 1.421], [10.839, 6.35, 5.48], [6.285, 0.446, 2.108], [6.465, 6.348, 2.733], [1.412, 2.445, 6.652]], "Si": [[0.095, 1.973, 5.901], [3.597, 7.263, 5.97], [9.933, 8.707, 7.565], [0.126, 9.558, 10.3], [5.507, 3.568, 9.658], [6.255, 9.642, 10.065], [6.045, 9.879, 2.046], [2.702, 3.162, 10.36], [0.967, 6.295, 4.358], [8.424, 9.286, 3.752], [2.768, 6.704, 1.064], [6.977, 7.968, 7.883], [8.882, 2.213, 1.384], [5.528, 5.423, 7.17], [8.976, 3.939, 5.258], [6.217, 1.978, 2.49], [10.359, 5.829, 6.913], [1.701, 0.374, 3.811]]}}, "run_times": ["melt and quench on the learned potential PET-MAD-S 1.6 (with VASP's single points, to correct its pressure), 6 runs (96 to 104 atoms): 4,679 to 5,391 s each on 4 vCPUs (AMD EPYC).", "r²SCAN+rVV10 relaxation in VASP, 6 runs (96 to 104 atoms): 183 to 563 s each on 16 vCPUs (AMD EPYC).", "r²SCAN response to a field in VASP, 4 runs (96 to 104 atoms): 742 to 1,303 s each on 16 vCPUs (AMD EPYC).", "r²SCAN+rVV10 force constants in VASP, 4 runs (96 to 104 atoms): 412 to 605 s each on 16 vCPUs (AMD EPYC, Intel Xeon).", "r²SCAN+rVV10 elastic constants in VASP, 6 runs (96 to 104 atoms): 475 to 1,056 s each on 16 vCPUs (AMD EPYC, Intel Xeon).", "HSE06 levels in VASP, 4 runs (96 to 104 atoms): 97 to 135 s each on 16 vCPUs (AMD EPYC).", "r²SCAN optical spectrum in VASP, 4 runs (96 to 104 atoms): 302 to 648 s each on 16 vCPUs (AMD EPYC, Intel Xeon).", "r²SCAN response to a field in VASP (again, by damped steps, as the Born charges had missed their sum rule) (104 atoms): 1,266 s on 16 vCPUs (Intel Xeon)."]}